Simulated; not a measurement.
{"formula": "YbFe2Si2", "space_group": "I4/mmm", "property": "magnetic moments under pressure", "method": {"name": "r²SCAN, from cells of slightly less and more volume with the shape and atoms relaxed, at 0 K", "program": "dft", "known_error": "In our tests of r²SCAN on three strongly magnetic metals, the net moment's fall with pressure was within 12% of the measured one in two of them, but three times too small in YFe₂, and in 29 crystals whose d ln m/d ln V was 1 or more, another meta-GGA found no magnetic order in half, and typically differed by a factor of two in the rest."}, "notes": ["The values leave out spin–orbit coupling.", "The remaining notes are on the crystal's structure and ground state.", "r²SCAN binds trivalent Yb too weakly, by about 0.6 eV for each Yb atom beyond its usual error, and divalent YbCl₂ by 0.4, in our tests against measurement. It also puts Yb's filled 4f levels too high, which narrows the gap of a compound of divalent Yb or closes it.", "r²SCAN can give a metal moments that are too large, or that the real one lacks, and can choose the wrong order."], "caution": "The crystal's structure or ground state is in some doubt; see the notes after the results.", "structure": {"cell": {"a": 3.824, "c": 10.453}, "sites": [["Yb", "2a", 0, 0, 0], ["Fe", "4d", 0, 0.5, 0.25], ["Si", "4e", 0, 0, 0.3861]], "relaxed_in": "r²SCAN", "starting_structure": "a calculated one from the Materials Project"}, "values": {"log_moment_slope_with_log_volume": null, "hydrostatic_bulk_modulus_GPa": null}, "ground_state": {"method": "r²SCAN", "program": "dft", "energy_above_hull_meV_per_atom": 0, "magnetic_order": "ferromagnetic"}, "notes_on_the_results": {"notes": ["The moments end in another state, even with no strain, so the numbers that follow may be far off, and don't count as results. With 2% less and more volume (steps of 0.02 in ln V), and the shape and atoms relaxed, in the same magnetic order, the pressure changes by +2.22 and −1.80 GPa, which is a bulk modulus of 100 GPa. Each 1% of volume changes a by 0.39% and c by 0.22%. The integral of the spin density's size, which is 1.17 μB per atom, changes by −2.38% when squeezed and by +5.51% when stretched. Those make no single slope, as where the spin state changes. The squeezed side alone gives a d ln m/d ln V of 1.19 and the stretched side 2.75, and neither counts as a result.", "The remaining notes are on the crystal's structure and ground state.", "Spin–orbit coupling takes the ground state's density of states at the Fermi level from 0.87 to 1.45 per eV per atom. So large a change may come from a sharp peak, and is then unreliable."]}, "run_times": {"this_property": ["r²SCAN relaxation in a fixed cell, 7 runs (5 atoms, 1,125 k-points, spin-polarised): from 36 s (2 steps) to 3.0 min (3 steps) on 16 vCPUs (AMD EPYC), summing to 11 min.", "r²SCAN relaxation in a fixed cell, with its SCF unconverged, 2 runs (5 atoms, 1,125 k-points, spin-polarised): 46 to 52 s each on 16 vCPUs (AMD EPYC).", "Together these used 3.3 vCPU-hours."]}}